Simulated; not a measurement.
{"material": "amorphous Er₂Ti₂O₇ on GaN", "family": "amorphous insulators on GaN and silicon carbide", "design": {"channel": "GaN", "host": "Ti", "guest": "Er", "share": 0.5, "nitrogen": 0}, "what": "one cell of amorphous Er₂Ti₂O₇", "formula": "Er18Ti18O63", "method": "Quenched from the melt with the learned potential PET-MAD, which also gave the vibrations, and relaxed with its cell in r²SCAN (our DFT code). The gap with vibrations is from one snapshot, so its difference from the gap at rest is noisy. A gap is at Γ. It passes over one filled level for every 20 anions, and up to as many empty ones that are spread over fewer than ten atoms. The optical permittivity is from r²SCAN in VASP.", "check_against_measurements": {"summary": "Barriers for holes were compared with 18 photoemission values from three groups, mostly of simple oxides on GaN. A change of insulator within one group's values was 0.63 eV off, against 1.03 eV for predicting no change, but among the metal oxides alone it was hardly better than predicting no change. Barriers for electrons failed the same check (1.6 eV off, no better than no change), and oxynitrides, the interface's own dipole and the other properties are unchecked.", "properties": {"barrier for holes": {"bar": "missed, with an error in a change of 0.63 eV, where 0.5 was allowed and predicting no change gives 1.03", "least_change_taken_as_resolved": "0.65 eV"}}, "failed": {"barrier for electrons": "an error in a change of 1.63 eV, against a bar of 0.50 and 1.60 for predicting no change"}}, "known_limit": "Against 12 measured cases on GaN and SiC, ten of this method's conduction edges were within about 0.8 eV, as often high as low. MgO's was about 3 eV too low, and that of an oxide of Al and Ti 1.5 eV too high. So a change in the barrier for electrons between insulators was no better than predicting none. Where our DFT code holds a lanthanide's 4f shell in the core, it uses pslibrary's PAW files with an added f projector. That projector was set by agreement with VASP, so a repeat in VASP isn't wholly independent.", "caveats": ["The learned potential treated Er as Y. DFT has Er with its 4f shell in the core, so the edges leave out any 4f levels.", "By our own rule, a cell is partly crystallised if its cations' strongest Bragg peak is over half a perfect crystal's. Glassy ones have 0.15 to 0.4 of it, and some lie between.", "The hybrid's gaps of these glasses can miss those of real films by about 2 eV either way. Silica's is 9.9 eV against a measured 8.9 (Afanas'ev and Stesmans, 2000), and MgO's barriers on GaN are 2.3 eV for holes and 0.1 for electrons, against a measured 1.2 and 2.8 (Supardan and colleagues, 2019)."], "quench_ps": 13.8, "partly_crystallised": false, "density_g_cm3": 6.291, "optical_permittivity_zz": 4.304, "gap_ev": {"r2scan": 3.32, "hse06": 4.527, "dielectric_dependent_pbe0": 5.125, "dielectric_dependent_pbe0_with_vibrations": 4.757}, "cations": {"Er": {"anions_around": 6.722, "median_bond_angstrom": 2.291}, "Ti": {"anions_around": 5.778, "median_bond_angstrom": 1.942}}, "largest_force_left_ev_angstrom": 0.051, "structure_from_learned_potential": {"lattice_angstrom": [[10.992, 0.0, 0.0], [0.0, 10.992, 0.0], [0.0, 0.0, 10.992]], "sites_fractional": [["O", 0.9496, 0.8369, 0.6294], ["Er", 0.9973, 0.9508, 0.2794], ["Er", 0.3395, 0.2513, 0.6381], ["Er", 0.1534, 0.277, 0.8852], ["O", 0.1869, 0.2889, 0.29], ["O", 0.9808, 0.2293, 0.6436], ["O", 0.3968, 0.1354, 0.0981], ["Er", 0.0687, 0.0048, 0.6772], ["Er", 0.0429, 0.7216, 0.4911], ["Ti", 0.6297, 0.2625, 0.0208], ["O", 0.5816, 0.4232, 0.5872], ["O", 0.5129, 0.1783, 0.5804], ["Er", 0.5609, 0.0062, 0.4762], ["Ti", 0.9762, 0.0219, 0.9749], ["O", 0.6454, 0.1289, 0.1382], ["O", 0.9501, 0.3394, 0.2785], ["O", 0.5561, 0.6386, 0.2656], ["O", 0.6685, 0.4088, 0.9212], ["Ti", 0.0612, 0.2702, 0.1601], ["O", 0.2917, 0.7004, 0.0717], ["Ti", 0.3176, 0.5343, 0.6865], ["Er", 0.3256, 0.8121, 0.6404], ["O", 0.7483, 0.7883, 0.7936], ["O", 0.7696, 0.3442, 0.1134], ["O", 0.5255, 0.3632, 0.1036], ["Ti", 0.5953, 0.3736, 0.7766], ["O", 0.7254, 0.2889, 0.6911], ["Ti", 0.7397, 0.5053, 0.5904], ["O", 0.3053, 0.5094, 0.3009], ["Er", 0.8033, 0.1925, 0.2672], ["O", 0.1624, 0.8878, 0.5154], ["O", 0.9187, 0.7905, 0.3626], ["Ti", 0.1136, 0.1921, 0.4218], ["O", 0.5378, 0.3585, 0.3656], ["O", 0.6859, 0.5389, 0.7432], ["O", 0.0412, 0.6965, 0.0331], ["O", 0.1823, 0.1923, 0.0663], ["Er", 0.4426, 0.0384, 0.8798], ["O", 0.8334, 0.5509, 0.9954], ["O", 0.8094, 0.5596, 0.2798], ["O", 0.1746, 0.4025, 0.7189], ["O", 0.6941, 0.1479, 0.4259], ["Ti", 0.8506, 0.2057, 0.7639], ["O", 0.8086, 0.9868, 0.2458], ["O", 0.1823, 0.0501, 0.3082], ["O", 0.092, 0.3583, 0.4904], ["Er", 0.7276, 0.7564, 0.3434], ["O", 0.2691, 0.6537, 0.7868], ["O", 0.2964, 0.9509, 0.9816], ["Er", 0.183, 0.7914, 0.9237], ["O", 0.1987, 0.1355, 0.5499], ["O", 0.7018, 0.8764, 0.5332], ["Ti", 0.2038, 0.4791, 0.4304], ["O", 0.0265, 0.1289, 0.8544], ["O", 0.9219, 0.5202, 0.5714], ["O", 0.3004, 0.1713, 0.8104], ["O", 0.3536, 0.9284, 0.2123], ["O", 0.939, 0.3799, 0.8088], ["O", 0.8341, 0.0429, 0.713], ["Er", 0.1494, 0.6334, 0.1805], ["O", 0.001, 0.8902, 0.8781], ["O", 0.4255, 0.421, 0.7659], ["O", 0.3986, 0.8827, 0.4634], ["O", 0.1668, 0.7894, 0.3063], ["O", 0.4542, 0.1269, 0.3322], ["Ti", 0.2484, 0.032, 0.1118], ["Ti", 0.7988, 0.8849, 0.6673], ["Ti", 0.2591, 0.9104, 0.3738], ["Ti", 0.9014, 0.4673, 0.3715], ["O", 0.4779, 0.8814, 0.7544], ["Er", 0.5684, 0.6992, 0.7989], ["Ti", 0.7108, 0.9394, 0.1192], ["O", 0.5566, 0.2172, 0.8726], ["Er", 0.4933, 0.5443, 0.438], ["O", 0.5887, 0.9131, 0.2786], ["Er", 0.6629, 0.5317, 0.1169], ["O", 0.2118, 0.9095, 0.7583], ["Er", 0.3917, 0.3021, 0.2392], ["O", 0.9591, 0.1435, 0.1355], ["O", 0.8197, 0.9622, 0.9959], ["Er", 0.8648, 0.7483, 0.9639], ["O", 0.8073, 0.2196, 0.9237], ["O", 0.7403, 0.7737, 0.1286], ["O", 0.4419, 0.6349, 0.6255], ["O", 0.2079, 0.6086, 0.5451], ["O", 0.6835, 0.6238, 0.4975], ["O", 0.336, 0.4209, 0.5258], ["Ti", 0.8636, 0.3939, 0.9712], ["O", 0.0581, 0.5555, 0.3564], ["O", 0.9732, 0.1156, 0.401], ["O", 0.0328, 0.3803, 0.0374], ["Ti", 0.6211, 0.2823, 0.4901], ["Ti", 0.4951, 0.0398, 0.2014], ["Er", 0.4676, 0.762, 0.1272], ["O", 0.5605, 0.6542, 0.9873], ["O", 0.5499, 0.9365, 0.0418], ["O", 0.7755, 0.3786, 0.4557], ["O", 0.0881, 0.9554, 0.0902], ["Ti", 0.0183, 0.3891, 0.6498]]}, "structure_after_r2scan": {"lattice_angstrom": [[11.061, 0.077, -0.066], [0.077, 10.742, 0.061], [-0.066, 0.061, 10.843]], "sites_fractional": [["O", 0.9536, 0.8307, 0.627], ["Er", 0.9994, 0.9497, 0.2722], ["Er", 0.3394, 0.2497, 0.6412], ["Er", 0.1543, 0.2767, 0.8862], ["O", 0.1892, 0.2977, 0.2942], ["O", 0.9804, 0.2302, 0.6396], ["O", 0.3964, 0.1388, 0.0996], ["Er", 0.0649, 0.0034, 0.6717], ["Er", 0.0458, 0.7205, 0.4869], ["Ti", 0.6249, 0.2672, 0.0267], ["O", 0.5808, 0.4256, 0.5853], ["O", 0.5109, 0.1763, 0.5837], ["Er", 0.5589, 0.0022, 0.4821], ["Ti", 0.9747, 0.025, 0.9703], ["O", 0.6451, 0.1301, 0.1463], ["O", 0.9507, 0.331, 0.2855], ["O", 0.5541, 0.6406, 0.2611], ["O", 0.6714, 0.4059, 0.9217], ["Ti", 0.0609, 0.2702, 0.1627], ["O", 0.2911, 0.6981, 0.0695], ["Ti", 0.3146, 0.538, 0.6843], ["Er", 0.3232, 0.8171, 0.6457], ["O", 0.7503, 0.7862, 0.7956], ["O", 0.7672, 0.3422, 0.117], ["O", 0.5219, 0.3712, 0.1048], ["Ti", 0.5928, 0.3718, 0.7733], ["O", 0.7213, 0.283, 0.6901], ["Ti", 0.7381, 0.5076, 0.5872], ["O", 0.3095, 0.5103, 0.2961], ["Er", 0.8049, 0.1876, 0.2724], ["O", 0.1626, 0.886, 0.5168], ["O", 0.9204, 0.7894, 0.358], ["Ti", 0.1115, 0.1902, 0.4233], ["O", 0.5367, 0.3617, 0.3637], ["O", 0.6827, 0.539, 0.7417], ["O", 0.0411, 0.697, 0.0341], ["O", 0.1834, 0.1956, 0.0684], ["Er", 0.443, 0.0399, 0.8824], ["O", 0.8295, 0.5536, 0.9972], ["O", 0.8073, 0.5603, 0.2804], ["O", 0.1745, 0.4016, 0.7211], ["O", 0.6917, 0.1422, 0.4273], ["Ti", 0.8542, 0.2065, 0.7613], ["O", 0.8095, 0.9835, 0.2485], ["O", 0.1809, 0.0526, 0.3035], ["O", 0.0902, 0.3583, 0.4912], ["Er", 0.7308, 0.7589, 0.3427], ["O", 0.2634, 0.6592, 0.7851], ["O", 0.3042, 0.9455, 0.9833], ["Er", 0.1798, 0.7957, 0.9245], ["O", 0.1996, 0.1341, 0.553], ["O", 0.7043, 0.8742, 0.5337], ["Ti", 0.2057, 0.4723, 0.4235], ["O", 0.0343, 0.1292, 0.8487], ["O", 0.9207, 0.5268, 0.5638], ["O", 0.3035, 0.1747, 0.8169], ["O", 0.3563, 0.9262, 0.2163], ["O", 0.9344, 0.384, 0.8046], ["O", 0.8412, 0.0408, 0.711], ["Er", 0.1522, 0.6351, 0.1801], ["O", 0.9959, 0.8898, 0.8737], ["O", 0.4252, 0.4165, 0.7618], ["O", 0.3971, 0.8843, 0.4686], ["O", 0.1642, 0.7907, 0.3048], ["O", 0.4513, 0.1289, 0.3371], ["Ti", 0.2517, 0.0315, 0.1112], ["Ti", 0.8045, 0.881, 0.6666], ["Ti", 0.2588, 0.9111, 0.3751], ["Ti", 0.903, 0.4678, 0.3733], ["O", 0.4775, 0.8868, 0.7518], ["Er", 0.5727, 0.7038, 0.7942], ["Ti", 0.7107, 0.9397, 0.1189], ["O", 0.557, 0.2148, 0.8765], ["Er", 0.4906, 0.5475, 0.4353], ["O", 0.5909, 0.9137, 0.2866], ["Er", 0.6631, 0.5372, 0.1172], ["O", 0.2086, 0.916, 0.7611], ["Er", 0.3917, 0.3061, 0.2399], ["O", 0.9624, 0.1379, 0.1418], ["O", 0.8207, 0.9604, 0.9985], ["Er", 0.8657, 0.7501, 0.9664], ["O", 0.8214, 0.2112, 0.9257], ["O", 0.7392, 0.7698, 0.129], ["O", 0.4385, 0.6389, 0.6255], ["O", 0.2062, 0.6041, 0.5428], ["O", 0.676, 0.6266, 0.4927], ["O", 0.3373, 0.4169, 0.5231], ["Ti", 0.8598, 0.3931, 0.9712], ["O", 0.0599, 0.5542, 0.3505], ["O", 0.9756, 0.1034, 0.4074], ["O", 0.0282, 0.3792, 0.0361], ["Ti", 0.6198, 0.2802, 0.4905], ["Ti", 0.4971, 0.0404, 0.2066], ["Er", 0.4636, 0.7614, 0.1212], ["O", 0.5588, 0.6573, 0.9821], ["O", 0.5491, 0.9382, 0.0445], ["O", 0.7747, 0.377, 0.4573], ["O", 0.0933, 0.954, 0.0822], ["Ti", 0.0188, 0.3927, 0.6494]]}, "run_times": ["r²SCAN and HSE06 on the channel's crystal in our DFT code (4 atoms): 11 s on 16 vCPUs (Intel Xeon).", "melt, quench and vibrations of the glass with PET-MAD, 6 runs (99 atoms): 1,523 to 1,860 s each on 4 vCPUs (AMD EPYC).", "r²SCAN relaxation of the glass in our DFT code, 6 runs (99 atoms): 269 to 565 s each on 16 vCPUs (Intel Xeon).", "levels of the glass in our DFT code, once with HSE06 and twice with dielectric-dependent PBE0, 6 runs (99 atoms): 310 to 851 s each on 16 vCPUs (Intel Xeon).", "melt and quench of the insulator on the channel with PET-MAD, 10 runs (287 atoms): 720 to 1,606 s each on 16 vCPUs (AMD EPYC, Intel Xeon).", "r²SCAN relaxation of the stack in our DFT code, 10 runs (377 atoms): 509 to 1,516 s each on 16 vCPUs (AMD EPYC, Intel Xeon)."]}